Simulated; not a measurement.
{"formula": "HoPO4", "space_group": "I4_1/amd", "property": "relaxed structure and ground state", "method": {"name": "r²SCAN", "program": "VASP 6.6.1", "in_general": "The crystal is relaxed with density functional theory in VASP, a plane-wave PAW code, using r²SCAN, a meta-GGA functional, with spin. DFT starts from a learned potential's guess (PET-MAD or PET-OMat) where that lies near the starting structure, and from the starting structure too where the guess goes far. A few collinear magnetic orders are tried wherever a moment survives, and the relaxation keeps the starting symmetry unless such an order lowers it. All this is at 0 K, for perfectly ordered crystals, without zero-point energy, spin–orbit coupling, a Hubbard U or long-range dispersion forces. VASP gives the energies, forces and stresses, and our own optimiser moves the atoms and the cell, with the stress corrected for the finite cutoff.", "caveats": ["Holding 4f in the core leaves false steps in formation energy. Beyond La's own error against measurement, our sesquioxides in plain r²SCAN are bound too weakly by 0.4 eV for each Pr, 0.2 for Nd and 0.1 for Sm, Gd or Lu, and too strongly by 0.1 for Tb to Er and 0.25 for Tm.", "The steps are smaller in halides and alloys. The energy above competing phases mostly cancels these steps. A frozen 4f shell overstates the lanthanides' contraction. In our r²SCAN tests against measured cells, insulators' volumes were typically 2% too large with Pr or Nd and 1 to 2% too small with Dy to Tm, against 0.5% too large with Y, La or Lu.", "Our PAW files hold the 4f electrons of Ho in the core, as those of a trivalent ion, so its 4f moments and levels are left out unless a method treats that shell by name."]}, "notes": ["Ho is calculated as trivalent, with its 4f electrons held in the core, so their moment and levels are left out.", "Holding 4f in the core leaves false steps in formation energy. Beyond La's own error against measurement, our sesquioxides in plain r²SCAN are bound too weakly by 0.4 eV for each Pr, 0.2 for Nd and 0.1 for Sm, Gd or Lu, and too strongly by 0.1 for Tb to Er and 0.25 for Tm. The steps are smaller in halides and alloys. The energy above competing phases mostly cancels these steps. A frozen 4f shell overstates the lanthanides' contraction. In our r²SCAN tests against measured cells, insulators' volumes were typically 2% too large with Pr or Nd and 1 to 2% too small with Dy to Tm, against 0.5% too large with Y, La or Lu."], "structure": {"origin_choice": 2, "cell": {"a": 6.863, "c": 5.996}, "sites": [["Ho", "4a", 0, 0.75, 0.125], ["P", "4b", 0, 0.25, 0.375], ["O", "16h", 0, 0.0747, 0.2148]], "relaxed_in": "r²SCAN", "starting_structure": "a measured one from the Crystallography Open Database", "before_relaxation": {"space_group": "I4_1/amd", "origin_choice": 2, "cell": {"a": 6.877, "c": 6.018}, "sites": [["Ho", "4a", 0, 0.75, 0.125], ["P", "4b", 0, 0.25, 0.375], ["O", "16h", 0, 0.0757, 0.2165]]}}, "values": {"volume_Å3_per_atom": 11.77, "density_g_per_cm3": 6.11, "band_gap_eV": 6.87, "least_direct_gap_eV": 6.9, "magnetic_order_without_4f_moments": "none"}, "measured": ["Measured at an unlisted temperature: a = 6.877 Å and c = 6.018 Å (Ni et al., American Mineralogist 80, 21, 1995; COD 9001657). The relaxed volume is 0.8% smaller. In the measured cell, the relaxed fractional coordinates put every atom within 0.02 Å of its measured place."], "notes_on_the_results": {"notes": ["Relaxed HoPO₄: space group I4_1/amd, 12 atoms in the primitive cell, 11.77 Å³ per atom, 6.11 g/cm³", "Neighbours: Ho has 8 O (4 at 2.29 and 4 at 2.37 Å) [distorted HoO₈ triangular dodecahedron]. P has 4 O at 1.54 Å. O has 1 P at 1.54 Å and 2 Ho at 2.29 and 2.37 Å. The shortest Ho–Ho distance is 3.74 Å.", "Formation energy: −3.319 eV per atom, from hcp Ho (space group P6_3/mmc), black P (space group Cmce; measured enthalpies start from red P or else from white P, which lies higher) and O₂ molecules.", "Magnetism: no moments survive from a start with parallel spins. Ho's 4f moment is left out, since its 4f electrons are held in the core.", "Band gap (r²SCAN): 6.87 eV, indirect, from Γ to a point near k = (0.34, 0.34, 0). The least direct gap is 6.90 eV, at Γ. Here k is in the reciprocal axes of the conventional cell."]}, "run_times": {"this_calculation": ["VASP, r²SCAN single point, 2 runs (12 atoms): 2.0 min (32 k-points, spin-polarised, light settings) and 2.1 min (144 k-points) on 4 vCPUs.", "The learned potential PET-OMat, finite-difference Hessian to precondition DFT's relaxation (12 atoms): 9 s on 4 vCPUs (AMD EPYC).", "VASP, r²SCAN relaxation (12 atoms, 32 k-points, 2 steps): 2.5 min on 4 vCPUs (AMD EPYC).", "VASP, r²SCAN single point with band energies (12 atoms, 4×4×4 k-mesh, bands at 61 k-points): 4.9 min on 4 vCPUs (AMD EPYC).", "Together these used 46 vCPU-minutes."]}}